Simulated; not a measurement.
{"material": "P2₁/c Pt₅Se₄(001) on P-3m1 PtSe₂(0001)", "family": "joints between two conductors", "design": {"substrate": "PtSe2", "film": "Pt5Se4", "fit": 1}, "method": "One abrupt interface between two stoichiometric slabs in vacuum, at 0 K, with the film strained to the substrate. Indices are on the axes of each space group's standard setting. Each crystal was relaxed beforehand in r²SCAN+rVV10 in VASP. The learned potential PET-MAD ranked its faces and endings, and with D3 chose the arrangement, and but for magnetic metals and some other magnets set the film's thinning and inner displacements and each slab's far face, which DFT holds as they are. r²SCAN+rVV10 in our DFT code (PAW, 480 eV, dipole correction) relaxed up to 6 Å on each side of the interface, and the same atoms of each slab alone, for up to three pairs of endings. The values are those of the pair with the highest work of separation less the cost of its two cuts, which is the potential's less what the bare slabs gain in DFT.", "check_against_measurements": {"summary": "The works were compared with published values for 30 pairs. The 6 pairs of solid elements, whose values rest on estimated surface energies, were 0.27 J/m² off (root mean square), but the 24 of a metal on a carbide, nitride or boride, mostly measured as liquid drops and then raised by 28% (the median by which the solid metals' calculated surface energies exceed their liquids' measured surface tensions), were 1.3 J/m² too high on average, and their differences hardly beat predicting none (1.15 against 1.26 J/m²). The work functions of 41 faces, nearly all of elements, were 0.31 eV off, and 0.11 eV too low on average. Works between other compounds, and the distance, are unchecked. About a fifth of the library was added after this comparison: most of its magnets, ordered alloys and semimetals, every crystal of over 24 atoms, and those with Pr, Nd or a noble gas.", "properties": {"work of separation": {"bar": "missed, with an error in a change of 1.18 J/m², against a bar of 0.45 and 1.44 for predicting no change", "least_change_taken_as_resolved": "1.45 J/m²"}, "contact potential": {"bar": "missed, with an error in a change of 0.41 eV, against a bar of 0.30 and 0.82 for predicting no change", "least_change_taken_as_resolved": "0.45 eV"}}}, "warnings": ["Nothing tests how far the two crystals would react in time, or whether this interface could be grown. Other faces, endings or oxygen contents can give very different values."], "caution": "Some of these results are doubtful; see the notes after them.", "substrate": {"formula": "PtSe2", "space_group": "P-3m1", "lattice_lengths_A": [3.73, 3.73, 5.346], "face": "(0001)", "cells_in_the_ending": 1, "outer_planes_before_relaxing": "Se, Pt at 1.3 Å, Se at 2.6 Å", "on_the_relaxed_bare_face": "each element's outermost atom lies at a depth of 0.0 Å for Se and 1.3 Å for Pt", "bare_work_function_eV": 4.95}, "film": {"formula": "Pt5Se4", "space_group": "P2_1/c", "lattice_lengths_A": [6.603, 4.636, 11.174], "face": "(001)", "cells_in_the_ending": 1, "outer_planes_before_relaxing": "Pt, Se₂ at 0.3 Å, Pt₃ at 1.9 Å", "on_the_relaxed_bare_face": "each element's outermost atom lies at a depth of 0.0 Å for Pt and 0.0 Å for Se", "note": "The lattice lengths are the unstrained crystal's, and the bare levels the strained film's.", "bare_work_function_eV": 5.32}, "fit": "4 cells of Pt₅Se₄(001) on 10 of PtSe₂(0001), with [100] along [1-100], in 120.5 Å² and 198 atoms; the film is strained by +0.6% and −2.1% in the plane and +0.8% along its normal", "values": {"work_of_separation_J_per_m2": 0.63, "shortest_distance_across_A": 2.51, "contact_potential_eV": 0.37}, "standard_errors": {"contact_potential_eV": 0.18}, "definitions": {"work_of_separation_J_per_m2": "The energy to part the interface into two relaxed slabs, with the film still strained.", "shortest_distance_across_A": "The shortest distance between an atom of the substrate and one of the film.", "contact_potential_eV": "The film's work function less the substrate's, on the bare faces that join.", "standard_errors": "Rough allowances for tied endings, a field in a slab, charge in r²SCAN's bands or a semimetal's gap on the k-mesh. They aren't statistical, and leave out the method's own error."}, "search": ["the learned potential PET-MAD, with D3's dispersion, relaxed 32 placings, and has a work of separation of 0.73 J/m² for this one", "PtSe₂ ends, before relaxing and in one cell of its face, in Se, Pt at 1.3 Å, Se at 2.6 Å", "Pt₅Se₄ ends, before relaxing and in one cell of its face, in Pt, Se₂ at 0.3 Å, Pt₃ at 1.9 Å"], "other_endings": [], "bonding": "shortest distance across 2.51 Å (Pt–Se, the film's atom first); contacts within 1.17 times their covalent radii and 0.7 Å of both atoms' shortest: Pt–Se 3.3 per nm² at 2.51–2.73 Å", "structure": {"cell_A": [[0.0, 6.461, 0.0], [-18.651, 0.0, 0.0], [0.0, 0.0, 43.2]], "symbols": "Se Pt Se Se Pt Se Se Pt Se Se Pt Se Se Pt Se Se Pt Se Se Pt Se Se Pt Se Se Pt Se Se Pt Se Se Pt Se Se Pt Se Se Pt Se Se Pt Se Se Pt Se Se Pt Se Se Pt Se Se Pt Se Se Pt Se Se Pt Se Se Pt Se Se Pt Se Se Pt Se Se Pt Se Se Pt Se Se Pt Se Se Pt Se Se Pt Se Se Pt Se Se Pt Se Pt Se Se Pt Pt Pt Se Se Pt Pt Se Se Pt Pt Pt Se Se Pt Pt Se Se Pt Pt Pt Se Se Pt Pt Se Se Pt Pt Pt Se Se Pt Pt Se Se Pt Pt Pt Se Se Pt Pt Se Se Pt Pt Pt Se Se Pt Pt Se Se Pt Pt Pt Se Se Pt Pt Se Se Pt Pt Pt Se Se Pt Pt Se Se Pt Pt Pt Se Se Pt Pt Se Se Pt Pt Pt Se Se Pt Pt Se Se Pt Pt Pt Se Se Pt Pt Se Se Pt Pt Pt Se Se Pt", "substrate_atoms": 90, "positions_from_the_learned_potential_A": [[-13.05, 1.08, 6.53], [-14.92, 6.46, 7.83], [-14.92, 2.15, 9.12], [-13.06, 1.08, 11.82], [-14.92, -0.0, 13.12], [-14.92, 2.15, 14.43], [-13.03, 1.09, 17.08], [-14.9, 0.07, 18.38], [-14.94, 2.22, 19.68], [-14.92, 4.31, 6.53], [-16.78, 3.23, 7.83], [-16.78, 5.38, 9.12], [-14.92, 4.31, 11.82], [-16.79, 3.23, 13.12], [-16.79, 5.38, 14.43], [-14.88, 4.37, 17.1], [-16.76, 3.33, 18.39], [-16.7, 5.5, 19.75], [-9.32, 1.08, 6.53], [-11.19, 6.46, 7.83], [-11.19, 2.15, 9.12], [-9.33, 1.08, 11.82], [-11.19, -0.0, 13.12], [-11.19, 2.15, 14.43], [-9.33, 1.0, 17.11], [-11.21, 6.41, 18.38], [-11.22, 2.08, 19.69], [-11.19, 4.31, 6.53], [-13.05, 3.23, 7.83], [-13.05, 5.38, 9.12], [-11.19, 4.31, 11.82], [-13.06, 3.23, 13.12], [-13.06, 5.38, 14.43], [-11.18, 4.26, 17.1], [-13.05, 3.23, 18.4], [-13.09, 5.39, 19.71], [-5.59, 1.08, 6.53], [-7.46, 6.46, 7.83], [-7.46, 2.15, 9.12], [-5.6, 1.08, 11.82], [-7.46, -0.0, 13.12], [-7.46, 2.15, 14.43], [-5.64, 1.01, 17.09], [-7.49, 6.39, 18.41], [-7.46, 2.06, 19.68], [-7.46, 4.31, 6.53], [-9.32, 3.23, 7.83], [-9.32, 5.38, 9.12], [-7.46, 4.31, 11.82], [-9.33, 3.23, 13.12], [-9.33, 5.38, 14.43], [-7.51, 4.23, 17.11], [-9.35, 3.14, 18.41], [-9.42, 5.27, 19.75], [-1.86, 1.08, 6.53], [-3.72, 6.46, 7.83], [-3.73, 2.15, 9.12], [-1.87, 1.08, 11.82], [-3.73, -0.0, 13.12], [-3.73, 2.15, 14.43], [-1.88, 1.11, 17.08], [-3.74, 0.02, 18.38], [-3.7, 2.17, 19.62], [-3.72, 4.31, 6.53], [-5.59, 3.23, 7.83], [-5.59, 5.38, 9.12], [-3.73, 4.31, 11.82], [-5.6, 3.23, 13.12], [-5.6, 5.38, 14.43], [-3.77, 4.32, 17.07], [-5.62, 3.16, 18.36], [-5.61, 5.31, 19.7], [-16.78, 1.08, 6.53], [-18.65, 6.46, 7.83], [-18.65, 2.15, 9.12], [-16.79, 1.08, 11.82], [0.0, 0.0, 13.12], [0.0, 2.15, 14.43], [-16.77, 1.17, 17.1], [-18.62, 0.11, 18.4], [-0.0, 2.29, 19.65], [-18.65, 4.31, 6.53], [-1.86, 3.23, 7.83], [-1.86, 5.38, 9.12], [0.0, 4.31, 11.82], [-1.87, 3.23, 13.12], [-1.87, 5.38, 14.43], [-18.63, 4.42, 17.09], [-1.86, 3.28, 18.33], [-1.82, 5.44, 19.69], [-2.94, 5.49, 36.67], [-4.35, 3.55, 36.66], [-6.19, 0.98, 36.56], [-6.0, 4.39, 34.98], [-4.55, 0.13, 34.94], [-2.95, 2.24, 35.0], [-2.8, 5.67, 33.42], [-4.65, 3.1, 33.41], [-6.08, 1.18, 33.09], [-3.75, 4.4, 31.38], [-2.34, 2.44, 31.07], [-5.13, 6.35, 31.01], [-5.29, 3.33, 29.5], [-2.18, 5.47, 29.48], [-3.73, 1.14, 29.45], [-3.88, 4.59, 27.95], [-6.67, 2.03, 27.88], [-5.28, 0.07, 27.57], [-2.94, 3.29, 25.89], [-4.36, 1.36, 25.56], [-6.22, 5.26, 25.52], [-6.08, 2.22, 23.99], [-4.49, 4.34, 24.03], [-3.0, 0.04, 23.98], [-2.85, 3.42, 22.48], [-4.68, 0.93, 22.36], [-6.07, 5.44, 22.15], [-7.61, 5.49, 36.67], [-9.02, 3.55, 36.66], [-10.85, 0.98, 36.56], [-10.66, 4.39, 34.98], [-9.22, 0.13, 34.94], [-7.61, 2.24, 35.0], [-7.46, 5.67, 33.42], [-9.31, 3.1, 33.41], [-10.74, 1.18, 33.09], [-8.41, 4.4, 31.38], [-7.01, 2.44, 31.07], [-9.8, 6.35, 31.01], [-9.95, 3.33, 29.5], [-6.84, 5.47, 29.48], [-8.39, 1.14, 29.45], [-8.54, 4.59, 27.95], [-11.34, 2.03, 27.88], [-9.94, 0.07, 27.57], [-7.62, 3.3, 25.88], [-9.02, 1.36, 25.55], [-10.88, 5.26, 25.52], [-10.74, 2.22, 23.97], [-9.15, 4.36, 24.02], [-7.65, 0.05, 23.96], [-7.51, 3.5, 22.46], [-9.32, 0.95, 22.33], [-10.7, 5.43, 22.14], [-12.27, 5.49, 36.67], [-13.68, 3.55, 36.66], [-15.51, 0.98, 36.56], [-15.33, 4.39, 34.98], [-13.88, 0.13, 34.94], [-12.27, 2.24, 35.0], [-12.12, 5.67, 33.42], [-13.97, 3.1, 33.41], [-15.4, 1.18, 33.09], [-13.07, 4.4, 31.38], [-11.67, 2.44, 31.07], [-14.46, 6.35, 31.01], [-14.61, 3.33, 29.5], [-11.5, 5.47, 29.48], [-13.06, 1.14, 29.45], [-13.21, 4.59, 27.95], [-16.0, 2.03, 27.88], [-14.6, 0.07, 27.57], [-12.28, 3.3, 25.86], [-13.65, 1.34, 25.54], [-15.53, 5.25, 25.53], [-15.38, 2.19, 23.99], [-13.83, 4.35, 23.98], [-12.3, 0.03, 23.93], [-12.16, 3.48, 22.42], [-14.01, 0.85, 22.33], [-15.47, 5.37, 22.15], [-16.93, 5.49, 36.67], [-18.34, 3.55, 36.66], [-1.53, 0.98, 36.56], [-1.34, 4.39, 34.98], [-18.54, 0.13, 34.94], [-16.93, 2.24, 35.0], [-16.79, 5.67, 33.42], [-18.64, 3.1, 33.41], [-1.41, 1.18, 33.09], [-17.73, 4.4, 31.38], [-16.33, 2.44, 31.07], [-0.47, 6.35, 31.01], [-0.63, 3.33, 29.5], [-16.16, 5.47, 29.48], [-17.72, 1.14, 29.45], [-17.87, 4.59, 27.95], [-2.01, 2.03, 27.88], [-0.61, 0.07, 27.57], [-16.92, 3.29, 25.88], [-18.32, 1.34, 25.56], [-1.55, 5.25, 25.52], [-1.4, 2.19, 24.01], [-18.49, 4.33, 24.01], [-16.98, 0.02, 23.98], [-16.85, 3.39, 22.45], [-0.02, 0.85, 22.38], [-1.45, 5.37, 22.16]], "relaxed_positions_A": [[-13.05, 1.08, 6.53], [-14.92, 6.46, 7.83], [-14.92, 2.15, 9.12], [-13.06, 1.08, 11.82], [-14.92, 0.0, 13.12], [-14.92, 2.15, 14.43], [-13.03, 1.08, 17.07], [-14.9, 0.04, 18.36], [-14.94, 2.19, 19.68], [-14.92, 4.31, 6.53], [-16.78, 3.23, 7.83], [-16.78, 5.38, 9.12], [-14.92, 4.31, 11.82], [-16.79, 3.23, 13.12], [-16.79, 5.38, 14.43], [-14.89, 4.35, 17.09], [-16.77, 3.3, 18.38], [-16.72, 5.48, 19.74], [-9.32, 1.08, 6.53], [-11.19, 6.46, 7.83], [-11.19, 2.15, 9.12], [-9.33, 1.08, 11.82], [-11.19, 0.0, 13.12], [-11.19, 2.15, 14.43], [-9.32, 0.99, 17.11], [-11.2, 6.41, 18.38], [-11.22, 2.08, 19.7], [-11.19, 4.31, 6.53], [-13.05, 3.23, 7.83], [-13.05, 5.38, 9.12], [-11.19, 4.31, 11.82], [-13.06, 3.23, 13.12], [-13.06, 5.38, 14.43], [-11.18, 4.25, 17.1], [-13.06, 3.22, 18.39], [-13.09, 5.38, 19.7], [-5.59, 1.08, 6.53], [-7.46, 6.46, 7.83], [-7.46, 2.15, 9.12], [-5.6, 1.08, 11.82], [-7.46, 0.0, 13.12], [-7.46, 2.15, 14.43], [-5.64, 1.0, 17.07], [-7.48, 6.39, 18.42], [-7.45, 2.06, 19.69], [-7.46, 4.31, 6.53], [-9.32, 3.23, 7.83], [-9.32, 5.38, 9.12], [-7.46, 4.31, 11.82], [-9.33, 3.23, 13.12], [-9.33, 5.38, 14.43], [-7.52, 4.24, 17.11], [-9.36, 3.14, 18.42], [-9.42, 5.27, 19.77], [-1.86, 1.08, 6.53], [-3.72, 6.46, 7.83], [-3.73, 2.15, 9.12], [-1.87, 1.08, 11.82], [-3.73, 0.0, 13.12], [-3.73, 2.15, 14.43], [-1.88, 1.1, 17.03], [-3.74, 0.01, 18.34], [-3.71, 2.15, 19.61], [-3.72, 4.31, 6.53], [-5.59, 3.23, 7.83], [-5.59, 5.38, 9.12], [-3.73, 4.31, 11.82], [-5.6, 3.23, 13.12], [-5.6, 5.38, 14.43], [-3.78, 4.31, 17.05], [-5.63, 3.16, 18.35], [-5.59, 5.3, 19.69], [-16.78, 1.08, 6.53], [-18.65, 6.46, 7.83], [-18.65, 2.15, 9.12], [-16.79, 1.08, 11.82], [0.0, 0.0, 13.12], [0.0, 2.15, 14.43], [-16.77, 1.16, 17.07], [-18.63, 0.09, 18.35], [-0.03, 2.24, 19.63], [-18.65, 4.31, 6.53], [-1.86, 3.23, 7.83], [-1.86, 5.38, 9.12], [0.0, 4.31, 11.82], [-1.87, 3.23, 13.12], [-1.87, 5.38, 14.43], [-18.62, 4.4, 17.07], [-1.88, 3.26, 18.3], [-1.82, 5.42, 19.66], [-2.95, 5.5, 36.68], [-4.36, 3.55, 36.67], [-6.2, 0.99, 36.57], [-6.01, 4.39, 34.99], [-4.56, 0.14, 34.95], [-2.95, 2.25, 35.01], [-2.8, 5.67, 33.43], [-4.65, 3.11, 33.42], [-6.08, 1.18, 33.09], [-3.75, 4.4, 31.39], [-2.35, 2.45, 31.08], [-5.14, 6.35, 31.01], [-5.3, 3.33, 29.51], [-2.18, 5.47, 29.49], [-3.74, 1.15, 29.45], [-3.89, 4.59, 27.96], [-6.68, 2.03, 27.89], [-5.28, 0.08, 27.58], [-2.95, 3.28, 25.89], [-4.36, 1.35, 25.55], [-6.23, 5.25, 25.54], [-6.07, 2.24, 24.0], [-4.5, 4.37, 24.03], [-3.0, 0.05, 23.99], [-2.85, 3.46, 22.49], [-4.67, 0.95, 22.37], [-6.1, 5.48, 22.14], [-7.61, 5.5, 36.68], [-9.02, 3.55, 36.67], [-10.86, 0.99, 36.57], [-10.67, 4.39, 34.99], [-9.22, 0.14, 34.95], [-7.62, 2.25, 35.01], [-7.47, 5.67, 33.43], [-9.32, 3.11, 33.42], [-10.75, 1.18, 33.09], [-8.42, 4.4, 31.39], [-7.01, 2.45, 31.08], [-9.8, 6.35, 31.01], [-9.96, 3.33, 29.51], [-6.84, 5.47, 29.49], [-8.4, 1.15, 29.45], [-8.55, 4.59, 27.96], [-11.34, 2.03, 27.89], [-9.94, 0.08, 27.58], [-7.62, 3.29, 25.89], [-9.03, 1.36, 25.55], [-10.88, 5.25, 25.54], [-10.73, 2.24, 23.98], [-9.16, 4.38, 24.03], [-7.64, 0.06, 23.97], [-7.51, 3.53, 22.48], [-9.31, 0.97, 22.34], [-10.71, 5.46, 22.13], [-12.28, 5.5, 36.68], [-13.69, 3.55, 36.67], [-15.52, 0.99, 36.57], [-15.33, 4.39, 34.99], [-13.89, 0.14, 34.95], [-12.28, 2.25, 35.01], [-12.13, 5.67, 33.43], [-13.98, 3.11, 33.42], [-15.41, 1.18, 33.09], [-13.08, 4.4, 31.39], [-11.68, 2.45, 31.08], [-14.47, 6.35, 31.01], [-14.62, 3.33, 29.51], [-11.51, 5.47, 29.49], [-13.06, 1.15, 29.45], [-13.21, 4.59, 27.96], [-16.01, 2.03, 27.89], [-14.61, 0.08, 27.58], [-12.27, 3.29, 25.87], [-13.65, 1.33, 25.54], [-15.53, 5.24, 25.55], [-15.38, 2.2, 24.0], [-13.83, 4.37, 24.0], [-12.29, 0.03, 23.94], [-12.16, 3.51, 22.44], [-14.0, 0.87, 22.34], [-15.45, 5.38, 22.15], [-16.94, 5.5, 36.68], [-18.35, 3.55, 36.67], [-1.53, 0.99, 36.57], [-1.35, 4.39, 34.99], [-18.55, 0.14, 34.95], [-16.94, 2.25, 35.01], [-16.79, 5.67, 33.43], [-18.64, 3.11, 33.42], [-1.42, 1.18, 33.09], [-17.74, 4.4, 31.39], [-16.34, 2.45, 31.08], [-0.48, 6.35, 31.01], [-0.63, 3.33, 29.51], [-16.17, 5.47, 29.49], [-17.73, 1.15, 29.45], [-17.88, 4.59, 27.96], [-2.02, 2.03, 27.89], [-0.62, 0.08, 27.58], [-16.92, 3.28, 25.88], [-18.31, 1.33, 25.56], [-1.56, 5.25, 25.54], [-1.39, 2.2, 24.01], [-18.5, 4.36, 24.03], [-16.98, 0.02, 23.99], [-16.85, 3.42, 22.48], [-0.0, 0.86, 22.38], [-1.44, 5.4, 22.15]], "largest_force_eV_per_A": 0.034}, "notes_on_the_results": {"warnings": ["PtSe₂ has few states at its Fermi level, which its faces, strain or doping can therefore move, and it's calculated without spin–orbit coupling. On this k-mesh its slab shows a gap of 0.36 eV, within which that level is unsure, and the standard errors allow half of it.", "The calculated cell of PtSe₂ differs in shape from its measured one by over 5%, so the fit and the strains may not be the real crystal's."]}, "run_times": ["structure search with the learned potential PET-MAD and D3 (198 atoms): 361 s on 16 vCPUs (AMD EPYC).", "r²SCAN+rVV10 relaxation of a slab in our DFT code, 3 runs (90 to 198 atoms): 159 to 899 s each on 16 vCPUs (AMD EPYC, Intel Xeon).", "r²SCAN+rVV10 single point of a slab in our DFT code (198 atoms): 549 s on 60 vCPUs (Intel Xeon).", "r²SCAN+rVV10 single point of a slab in our DFT code, 2 runs (90 to 108 atoms): 195 to 270 s each on 16 vCPUs (AMD EPYC)."]}